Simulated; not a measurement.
{"property": "migration barrier of a dopant or an impurity", "host": "Cu2O", "host_structure": "cuprite", "guest": "Fe", "defect": "interstitial Fe", "charge": 1, "unpaired_electrons": 3, "choice_of_charge": "A rough first look in r²SCAN tried the charges +3, +2, +1 and 0, and set aside +2 and 0, for which it had no lowest form that held its carriers. This one was taken as the lowest of the rest over part of the gap. It needn't be the stable one at a given Fermi level.", "definition": "The highest point of the lowest path that was found on which the guest can travel without end in at least one direction, counted from the defect's lowest form (a form is a relaxed local minimum), at a fixed charge and spin. As for diffusion in equilibrium, the path needn't pass through that form, though a guest that starts there has to get out of it first. The guest may take a host atom's site while that atom stays beside it (within 3.3 Å for the lowest form, unless the path has a lower one, and about 4.7 Å on the way, or 0.3 Å more in the larger cell). It leaves out the energy to form the defect, and any trapping at others.", "method": "Plane-wave PAW DFT in our DFT code, on the host's r²SCAN lattice, with the supercell fixed and all atoms free. Forms were relaxed from many starts and joined by climbing-image elastic bands, in r²SCAN at 420 eV, in 96 sites with one mean-value k-point. The search then went on from its low forms and hops in 192 sites with one mean-value k-point. In all it took 296 relaxations and 178 bands in r²SCAN. r²SCAN's barrier is from single points on the deciding structures, at 520 eV with 2×2×2 k-points. HSE06's adds to each of those the change from r²SCAN to HSE06 in the 96-site cell, where both relaxed the forms and the bands. HSE06 had no search of its own. The number of unpaired electrons was held, and a path on which it changes could be lower. A charged cell has a uniform background, and no correction, which would nearly cancel in a barrier. There is no zero-point, thermal, spin–orbit or added dispersion term.", "known_errors": "Against measured barriers of interstitials, r²SCAN missed 13 in covalent semiconductors, mostly silicon, by 0.11 eV on average (at worst 0.75 too low); 5 of H, Li and He in TiO₂, SnO₂ and In₂O₃ by 0.42 eV on average (at worst 1.15 too low); and 10 loosely measured ones, most in nitrides, by 0.43 eV on average (at worst 1.15 too low). HSE06 did about as well. None was of a halogen or in HfO₂, ZrO₂ or Al₂O₃, and a measured barrier can include trapping or be along a harder direction. The search can miss a lower form or path. A second one, with other random starts and twice the effort, moved 3 of 97 barriers by over 0.1 eV. VASP, on the same structures, came within 0.02 eV of 18 r²SCAN barriers of closed-shell defects in hosts with a gap, on average, and 0.11 at worst.", "doubts": ["Some of these results are doubtful; see the notes after them."], "migration_barrier_eV": {"r2SCAN": 0.67, "HSE06": 0.82}, "r2SCAN_barrier_is_for_travel": "in all three dimensions", "directions": {"about": "These are r²SCAN's as relaxed, and those by extent count from form A. Directions and planes are in the conventional cell, and stand for their equivalents, which together may span more dimensions than one path does. All but the lowest had a lighter search, and so are upper bounds.", "r2SCAN_barriers_by_extent_of_travel_eV": {"in all three dimensions": 0.66}}, "path": {"about": "Structures and energies here are r²SCAN's as relaxed, before the final single points, and energies count from form A. A letter stands for all of a form's copies by symmetry, and a hop may be taken either way. Up to five of the lowest forms are listed, with those on the path. Other atoms than those named may lie well off their sites.", "forms": {"A": {"r2SCAN_energy_eV": 0.0, "is": "Fe 0.5 Å from a site of Cu, with a displaced Cu atom 2.3 Å from it. Nearest to the guest are 2 O at 1.86 to 1.87 Å and 1 Cu at 2.30 Å."}, "B": {"r2SCAN_energy_eV": 0.06, "is": "Fe 0.8 Å from a site of Cu, with a displaced Cu atom 2.7 Å from it. Nearest to the guest are 2 O at 1.88 to 1.89 Å."}, "C": {"r2SCAN_energy_eV": 0.07, "is": "Fe 0.5 Å from a site of Cu, with a displaced Cu atom 2.9 Å from it. Nearest to the guest are 2 O at 1.84 to 1.91 Å."}, "D": {"r2SCAN_energy_eV": 0.09, "is": "Fe on a site of Cu, with a displaced Cu atom 2.4 Å from it. Nearest to the guest are 2 O at 1.84 to 1.85 Å."}, "E": {"r2SCAN_energy_eV": 0.11, "is": "Fe 0.4 Å from a site of Cu, with a displaced Cu atom 2.9 Å from it. Nearest to the guest are 2 O at 1.82 to 1.89 Å."}, "F": {"r2SCAN_energy_eV": 0.2, "is": "Fe between the sites. Nearest to the guest are 2 O at 1.87 Å."}}, "hops": [{"hop": 1, "between": ["A", "F"], "largest_moves": "Fe by 1.9 Å and Cu by 1.6 Å", "r2SCAN_energies_along_it_eV": [0.0, 0.07, 0.31, 0.66, 0.59, 0.41, 0.39, 0.2], "is_the_highest": true, "its_moments_or_occupations_change_on_the_way": true}, {"hop": 2, "between": ["A", "A"], "largest_moves": "Cu by 2.4 Å and Fe by 0.6 Å", "r2SCAN_energies_along_it_eV": [0.0, 0.02, 0.07, 0.12, 0.12, 0.1, 0.06, 0.01, 0.0]}], "a_sequence_of_hops_that_repeats": [1, 1, 2], "at_the_highest_saddle": "Nearest to the guest are 1 O at 1.85 Å."}, "other_spins_with_energies_over_this_lowest_form": [{"unpaired_electrons": 5, "lowest_form_eV": {"r2SCAN_in_the_smaller_cell": 0.24}, "top_of_its_path_eV": {"r2SCAN_in_the_smaller_cell": 0.84}}, {"unpaired_electrons": 1, "lowest_form_eV": {"r2SCAN_in_the_smaller_cell": 0.81}, "top_of_its_path_eV": {"r2SCAN_in_the_smaller_cell": 1.64}}], "r2SCAN_as_relaxed_by_sites_in_the_supercell_eV": {"96": 0.71, "192": 0.66, "96, for the larger cell's form and saddle": 0.71}, "structures": {"about": "The cells are the host's r²SCAN ones. The atoms are those within 4.5 Å of the guest, in Å from it, as r²SCAN relaxed them. The saddle needn't lie beside the lowest form.", "space_group": "Pn-3m (224)", "conventional_cell_ang": [[4.246, 0.0, 0.0], [0.0, 4.246, 0.0], [0.0, 0.0, 4.246]], "supercell_ang": [[8.491, 8.491, 8.491], [-8.491, 8.491, -8.491], [-8.491, 8.491, 8.491]], "lowest_form": ["Fe 0.00 0.00 0.00", "O 1.20 1.21 -0.74", "O -1.08 -1.07 1.08", "Cu 0.52 0.54 2.17", "Cu 0.25 -1.91 -1.96", "Cu -1.93 0.26 -1.96", "Cu 0.15 -1.93 2.20", "Cu -2.08 -2.07 -0.05", "Cu -1.95 0.16 2.20", "Cu 2.34 0.23 -1.82", "Cu 0.22 2.34 -1.82", "Cu 2.36 -1.82 0.30", "Cu -1.83 2.38 0.29", "O -0.83 -0.82 -2.99", "Cu 2.26 2.27 0.37", "O 1.34 -2.89 -0.83", "O -2.90 1.35 -0.83", "O 3.47 -0.78 1.37", "O -0.80 3.48 1.37", "Cu 2.82 0.42 2.66", "Cu 0.40 2.84 2.66", "Cu 0.28 -3.99 0.20", "Cu -4.00 0.29 0.21", "Cu 0.25 0.26 -4.02", "O 1.47 1.49 3.60"], "highest_saddle": ["Fe 0.00 0.00 0.00", "O 1.35 1.21 -0.36", "Cu 0.34 -0.17 2.31", "Cu -2.18 -0.26 -1.23", "Cu 0.15 2.20 -1.34", "Cu -0.01 -2.31 -1.17", "Cu 2.32 -0.05 -1.28", "O -1.13 -1.38 2.08", "Cu -1.93 1.81 1.01", "O -1.08 -1.30 -2.29", "Cu 1.88 1.56 1.46", "Cu 2.08 -2.13 1.13", "O -3.08 0.85 -0.08", "Cu -2.12 -2.35 0.90", "Cu 0.02 -0.20 -3.30", "O 1.09 -3.22 0.00", "O -0.96 2.91 2.15", "Cu -2.18 -0.29 3.14", "Cu 0.16 2.03 3.35", "O -1.13 3.11 -2.29", "Cu -0.10 -2.49 3.16", "O 3.25 -1.20 2.22", "Cu 0.02 4.02 1.06", "O 3.29 -1.31 -2.21", "Cu 2.41 -0.06 3.44", "Cu -4.19 -0.17 0.99", "Cu -2.12 1.96 -3.32", "Cu 4.28 -0.20 1.06", "Cu 2.19 1.99 -3.28"]}, "notes_on_the_results": {"doubts": ["The search reached its limit of time before it had tried every likely hop, so a lower path is likelier than usual.", "The lowest form's or the saddle's largest moves, in the smaller cell and then in HSE06, add up to over 0.8 Å, so HSE06's value is less sure."]}, "warnings_in_any_run_including_those_set_aside": {"cutoff_below_recommended": "The cutoff of 420 eV is below the recommended 500 eV.", "changed_orbitals": "An atom's p, d or f electrons moved to other orbitals or atoms between two SCF runs.", "neb_electronic_states": "The barrier may be based on energies from two different electronic states.", "neb_end_point": "The last end point is at least 0.225 eV higher than another geometry on the same side of the energy maximum, so the barrier from this end point is underestimated.", "changed_spin": "The magnetic moment of an atom or the cell changed by 0.4 Bohr magnetons between two SCF runs.", "barrier_in_doubt": "The path is highest at an end point, so it has no barrier, to the accuracy of force_tolerance.", "band_order_not_read": "Two electronic states cross at the path's highest point."}, "run_times": ["a first look at one charge, with several r²SCAN relaxations side by side, in our DFT code (97 atoms): 2,468 s on 16 vCPUs (AMD EPYC).", "a stretch of the search, which is many r²SCAN relaxations and elastic bands, in our DFT code, 28 runs (97 atoms): 5,170 to 9,782 s each on 16 vCPUs (AMD EPYC, Intel Xeon).", "r²SCAN single point, in our DFT code, 8 runs (97 atoms): 48 to 119 s each on 16 vCPUs (AMD EPYC, Intel Xeon).", "a stretch of the search, which is many r²SCAN relaxations and elastic bands, in our DFT code, 5 runs (193 atoms): 6,400 to 9,015 s each on 32 vCPUs (AMD EPYC, Intel Xeon).", "r²SCAN single point, at the higher cutoff and on the finer mesh, in our DFT code, 5 runs (193 atoms): 1,118 to 1,453 s each on 16 vCPUs (AMD EPYC).", "relaxations in r²SCAN and then in HSE06, in our DFT code, 3 runs (97 atoms): 744 to 2,474 s each on 16 vCPUs (AMD EPYC).", "elastic bands in r²SCAN and then in HSE06, with their ends' relaxations, in our DFT code, 2 runs (97 atoms): 4,042 to 4,082 s each on 16 vCPUs (AMD EPYC).", "elastic bands in r²SCAN and then in HSE06, with their ends' relaxations, in our DFT code, 4 runs (97 atoms): 2,570 to 9,562 s each on 32 vCPUs (AMD EPYC, Intel Xeon).", "HSE06 single point, in our DFT code (97 atoms): 443 s on 16 vCPUs (AMD EPYC)."]}